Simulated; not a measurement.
{"formula": "Na3PO4", "space_group": "P-42_1c", "property": "relaxed structure and formation energy", "method": {"name": "r²SCAN", "program": "dft", "known_error": "On oxides and halides in our tests, it missed measured formation enthalpies by 0.07 eV per atom and volumes by 1% on average. Its competing phases and elements may have used any of our builds. Put on one zero, their energies agreed within 0.13 meV per atom in nine of ten, but about one magnetic run in fifty ended in another state."}, "notes": ["A learned potential took the relaxation's first steps, and DFT finished it. No distortion of lower symmetry was looked for, except any that an order of spins or orbitals brings, so the crystal may be unstable against one.", "The hull is built from a list of measured and predicted phases of these elements, in the same method. Most of those were relaxed by a learned potential and then loosely by DFT, which in a few left the potential's cell as it was.", "A label such as Na1 counts that element's sites, in the structure's order.", "The formation energy is relative to bcc Na, black P (measured enthalpies usually start from red P or else from white P, which lies higher) and O₂ molecules.", "The gap in r²SCAN is typically 20 to 30% too narrow, by our tests."], "structure": {"cell": {"a": 10.798, "c": 6.703}, "sites": [["Na", "2a", 0, 0, 0], ["Na", "2b", 0, 0, 0.5], ["Na", "4d", 0, 0.5, 0.0525], ["Na", "8e", 0.0352, 0.2569, 0.311], ["Na", "8e", 0.2159, 0.7601, 0.042], ["P", "8e", 0.0148, 0.7358, 0.7714], ["O", "8e", 0.0141, 0.2086, 0.9774], ["O", "8e", 0.0812, 0.8331, 0.6391], ["O", "8e", 0.1038, 0.6241, 0.7981], ["O", "8e", 0.1059, 0.3088, 0.6692]], "relaxed_in": "r²SCAN", "before_relaxation": {"source": "a calculated one from the Materials Project", "space_group": "P-42_1c", "cell": {"a": 10.943, "c": 6.878}, "sites": [["Na", "2a", 0, 0, 0], ["Na", "2b", 0, 0, 0.5], ["Na", "4d", 0, 0.5, 0.0508], ["Na", "8e", 0.0355, 0.258, 0.3044], ["Na", "8e", 0.2166, 0.7588, 0.0382], ["P", "8e", 0.0148, 0.7363, 0.7698], ["O", "8e", 0.0149, 0.209, 0.9729], ["O", "8e", 0.0814, 0.8338, 0.6416], ["O", "8e", 0.1035, 0.6249, 0.7962], ["O", "8e", 0.1048, 0.3082, 0.6678]]}}, "values": {"formation_energy_eV_per_atom": -2.371, "energy_above_hull_meV_per_atom": 0, "cohesive_energy_eV_per_atom": 4.62, "band_gap_eV": 5.08, "gap_is_direct": true, "least_direct_gap_eV": 5.08, "density_g_per_cm3": 2.79, "volume_Å3_per_atom": 12.21, "magnetic_order": "none", "dimensions_of_bonding": 3, "is_polar": false, "nearest_neighbours_Å": {"P–O": 1.54, "Na–O": 2.21}, "neighbours": {"Na1": "4 O at 2.26 Å [NaO₄ square]", "Na2": "4 O at 2.21 Å [NaO₄, with angles of 100 and 130°]", "Na3 and Na4": "6 O at 2.29 to 2.71 Å [more O from 3.19 Å]", "Na5": "7 O at 2.40 to 2.62 Å and 1 P at 2.84 Å [2 more P at 3.07 Å]", "P": "4 O (1 at 1.54 and 3 at 1.55 Å) and 1 Na at 2.84 Å", "O1": "1 P at 1.54 Å and 4 Na at 2.26 to 2.54 Å", "O2": "1 P at 1.55 Å and 4 Na (3 at 2.21 to 2.40 and 1 at 2.71 Å)", "O3 and O4": "1 P at 1.55 Å and 5 Na at 2.29 to 2.62 Å"}, "shortest_distances_of_other_pairs_Å": {"Na–Na": 2.86}, "lowest_mixture_of_other_formulas": [{"formula": "Na4P2O7", "space_group": "P2_12_12_1", "share_of_atoms": 0.812, "formation_energy_eV_per_atom": -2.422, "structure_is_from": "the Materials Project"}, {"formula": "Na2O", "space_group": "Fm-3m", "share_of_atoms": 0.188, "formation_energy_eV_per_atom": -1.356, "structure_is_from": "the Materials Project"}], "energy_above_that_mixture_meV_per_atom": -149}, "measured": ["Measured: cohesive energy 3550.7 kJ/mol (298 K).", "Measured: cohesive energy 3550.7 kJ/mol (enthalpy of atomisation at 298 K).", "Measured: formation enthalpy -1917 kJ/mol (tetragonal, 298 K).", "Measured: formation enthalpy -452.4 kcal/mol.", "Measured: formation enthalpy -1917.4 kJ/mol (298 K)."], "notes_on_the_results": {"notes": ["Through its 4 to 7 O, each Na shares a face with 0 to 1 Na, edges with 4 to 8 Na and 0 to 3 P, and corners with 4 to 8 Na and 1 to 4 P. Through its 4 O, P shares edges with 5 Na, and corners with 8 Na.", "Another structure of this formula, one from the Materials Project in space group Pmn2_1, lies 13 meV per atom above the crystal.", "The relaxed crystal is itself among the listed phases, one from the Materials Project, and the Materials Project or the COD lists a sample in its space group.", "No moments survive from a start with parallel spins.", "The band gap is direct, at Γ. The valence bands are as high at a point near k = (0, 0, 0.42), to within 0.01 eV. Here k is in the reciprocal axes of the conventional cell."]}, "run_times": {"relaxation_and_ground_state": ["The learned potential PET-MAD, first guess at the structure, which DFT may not use (64 atoms): 25 s on 4 vCPUs (AMD EPYC).", "r²SCAN single point, 2 runs (64 atoms): 17 s (16 k-points, spin-polarised) and 20 s (54 k-points) on 16 vCPUs (AMD EPYC).", "r²SCAN relaxation (64 atoms, 16 k-points, 5 steps): 20 s on 16 vCPUs (AMD EPYC).", "r²SCAN single point with band energies, 3 runs (64 atoms, 16 k-points): from 15 s (bands at 6 k-points) to 37 s (bands at 32 k-points) on 16 vCPUs (AMD EPYC), summing to 78 s.", "Together these used 38 vCPU-minutes."]}}